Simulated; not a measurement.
{"material": "Nb₃Ge on diamond(001)", "family": "contacts to diamond", "design": {"semiconductor": "diamond", "face": "(001)", "contact": "Nb3Ge", "termination": null}, "name": "Nb₃Ge on diamond(001)", "semiconductor": "diamond", "semiconductor_face": "(001)", "contact": "Nb3Ge", "contact_structure": "A15", "contact_space_group": "Pm-3n", "spin": "none, so any magnetic order is left out", "terminating_element": null, "segregated_element": null, "method": "Periodic cells of alternating semiconductor and contact, each with two interfaces and its own orientation of the contact, which takes the strain. The learned potential PET-MAD chose each cell's endings and arrangement. Our DFT code then relaxed all but the semiconductor's middle in r²SCAN (PAW, 480 eV). A barrier joins r²SCAN's Fermi level to the bulk's HSE06 band edges through the electrostatic potential in that middle, with spin–orbit coupling in the valence edge. It and the interface energy are means of the cell's two interfaces. The interface energy is against the bulk semiconductor and the strained contact, whose strain energy is the learned potential's, at the chemical potentials given, which are in the middle of any range that is left free, and against the pure element for any added atoms. That with no reservoir has each cell at the potentials that favour it least, of those that the two crystals allow. A relaxation has settled once its forces are under 0.12 eV/Å and the next step promises under 0.03 eV, or once they are under 0.35 eV/Å and two steps have gained under 0.03 eV.", "check_against_measurements": {"summary": "This method failed its comparison with measurements on such contacts. Against published hole barriers of 38 contacts on bare or terminated diamond, it was 0.62 eV off (root mean square), and 0.31 eV too high on average. The difference between two contacts or terminations was 0.66 eV off, which ties with the 0.67 eV of predicting none. Compounds and interface energies are unchecked. That comparison came before terminated faces were made to keep their order, and a rerun of most of those cases was no better. The calculated gap is 5.30 eV, against a measured 5.47 (as quoted by Baumann and Nemanich, Journal of Applied Physics 83, 2072, 1998). So these values are this method's, and aren't known to be a real contact's.", "properties": {}}, "notes": ["with one cell, the barrier is that of the arrangement found, and another search could give a different one", "every interface is clean and at 0 K; the search lets the outer 3 to 4 Å of each crystal mix, which for a reactive metal can take up most or all of the contact, as that may be only 11 Å thick", "the search is short and can miss the lowest arrangement, and the barriers have no image lowering or band bending", "the k-mesh is shifted to leave out the zone's centre, so states at a band's very edge aren't sampled; a negative barrier means that the Fermi level lies in the band, and its size is rough", "VASP supplied the band edges' small steps from the k-mesh to the true extrema, and the spin–orbit shift"], "electron_barrier_eV": 3.62, "hole_barrier_eV": 1.68, "hse06_band_gap_eV": 5.3, "interface_energy_J_per_m2": 3.0, "interface_energy_with_no_reservoir_J_per_m2": 3.07, "values_are": "means over the cells", "cells_without_a_result": 0, "barrier_standard_error_eV": 0.14, "barrier_standard_error_is": "from the 0.14 eV by which such a contact's cells usually scatter", "chemical_potentials_against_the_elements_eV": {"C": 0.0, "Nb": -0.22, "Ge": -0.67}, "cells": [{"contact_face": "(100)", "contact_strains_percent": [-2.1, -2.1], "area_angstrom2": 25.4, "formula": "C88Ge5Nb16", "electron_barrier_eV": 3.62, "hole_barrier_eV": 1.68, "interface_energy_J_per_m2": 3.0, "k_mesh": [6, 6, 1], "largest_force_eV_per_angstrom": 0.246, "relaxation_settled": true, "thickest_mixed_layer_angstrom": 0.0, "contact_atoms": 21, "contact_atoms_over_3.6_angstrom_from_the_semiconductors": 13, "structure_from_the_learned_potential": {"lattice_angstrom": [[5.035, 0.0, 0.0], [0.0, 5.035, 0.0], [1.259, -2.524, 33.913]], "species": ["Nb", "Ge", "Nb", "Nb", "Nb", "C", "C", "C", "C", "C", "C", "C", "C", "C", "C", "C", "C", "C", "C", "C", "C", "C", "C", "C", "C", "C", "C", "C", "C", "C", "C", "C", "C", "C", "C", "C", "C", "C", "C", "C", "C", "C", "C", "C", "C", "C", "C", "C", "C", "C", "C", "C", "C", "C", "C", "C", "C", "C", "C", "C", "C", "C", "C", "C", "C", "C", "C", "C", "C", "C", "C", "C", "C", "C", "C", "C", "C", "C", "C", "C", "C", "C", "C", "C", "C", "C", "C", "C", "C", "C", "C", "C", "C", "Nb", "Nb", "Nb", "Ge", "Nb", "Nb", "Ge", "Nb", "Nb", "Ge", "Nb", "Nb", "Nb", "Nb", "Ge", "Nb"], "cartesian_positions_angstrom": [[1.255, 0.004, -13.435], [3.772, 0.0, -12.352], [2.498, 2.519, -11.986], [0.017, 2.519, -11.984], [1.26, 0.003, -10.833], [2.51, 1.692, -9.753], [2.511, 3.35, -9.752], [0.002, 3.344, -9.752], [0.005, 1.684, -9.757], [3.775, 3.678, -8.945], [3.775, 1.343, -8.945], [1.258, 1.364, -8.892], [1.254, 3.68, -8.89], [3.772, 5.021, -8.116], [1.255, 0.007, -8.065], [3.777, 2.513, -7.936], [1.255, 2.523, -7.904], [2.515, 5.033, -7.171], [5.028, 5.034, -7.172], [2.523, 2.519, -7.07], [5.026, 2.52, -7.065], [2.516, 1.245, -6.232], [2.524, 3.79, -6.23], [5.033, 1.244, -6.23], [-0.008, 3.793, -6.231], [1.257, 1.248, -5.338], [1.257, 3.792, -5.343], [3.774, 1.243, -5.341], [3.776, 3.788, -5.336], [1.258, 2.52, -4.456], [3.777, 2.515, -4.453], [1.26, 5.036, -4.448], [3.776, -0.001, -4.442], [2.518, 2.518, -3.561], [2.518, 0.0, -3.561], [0.0, 2.518, -3.561], [0.0, 0.0, -3.561], [2.518, 3.777, -2.67], [2.518, 1.259, -2.67], [0.0, 3.777, -2.67], [0.0, 1.259, -2.67], [3.777, 1.259, -1.78], [3.777, 3.777, -1.78], [1.259, 1.259, -1.78], [1.259, 3.777, -1.78], [3.777, 2.518, -0.89], [3.777, 5.036, -0.89], [1.259, 2.518, -0.89], [1.259, 5.036, -0.89], [0.0, 0.0, 0.0], [0.0, 2.518, 0.0], [2.518, 0.0, 0.0], [2.518, 2.518, 0.0], [0.0, 1.259, 0.89], [0.0, 3.777, 0.89], [2.518, 1.259, 0.89], [2.518, 3.777, 0.89], [1.259, 3.777, 1.78], [1.259, 1.259, 1.78], [3.777, 3.777, 1.78], [3.777, 1.259, 1.78], [1.259, 0.0, 2.67], [1.259, 2.518, 2.67], [3.777, 0.0, 2.67], [3.777, 2.518, 2.67], [2.518, 2.518, 3.561], [2.518, 0.0, 3.561], [5.036, 2.518, 3.561], [5.036, 0.0, 3.561], [5.041, 1.271, 4.447], [2.521, 1.273, 4.45], [0.003, 3.764, 4.446], [2.526, 3.764, 4.451], [1.259, 1.271, 5.339], [3.787, 3.762, 5.339], [3.786, 1.272, 5.339], [1.26, 3.763, 5.334], [1.254, -0.002, 6.181], [3.79, -0.001, 6.186], [1.254, 2.518, 6.285], [3.787, 2.518, 6.285], [2.521, -0.003, 7.018], [0.004, -0.003, 7.05], [2.524, 2.517, 7.172], [-0.001, 2.517, 7.234], [2.517, 1.154, 8.006], [2.517, 3.878, 8.01], [-0.002, 1.161, 8.061], [-0.001, 3.87, 8.062], [1.263, 0.825, 8.861], [1.261, 4.206, 8.872], [3.772, 4.208, 8.869], [3.77, 0.826, 8.863], [2.518, 2.518, 9.952], [1.272, -0.001, 11.102], [3.755, -0.001, 11.102], [5.03, 2.516, 11.471], [2.514, 2.515, 12.555], [5.031, 1.268, 13.903], [2.512, -0.004, 13.853], [5.029, 3.762, 13.902], [2.515, 2.514, 15.164], [5.031, 2.515, 16.518], [3.761, -0.004, 16.518], [1.266, -0.004, 16.519], [2.515, 2.515, 17.875], [5.033, 1.267, 19.132], [2.513, -0.003, 19.183], [5.03, 3.763, 19.136]]}, "structure_relaxed_in_r2scan": {"lattice_angstrom": [[5.035, 0.0, 0.0], [0.0, 5.035, 0.0], [1.257, -2.517, 33.873]], "species": ["Nb", "Ge", "Nb", "Nb", "Nb", "C", "C", "C", "C", "C", "C", "C", "C", "C", "C", "C", "C", "C", "C", "C", "C", "C", "C", "C", "C", "C", "C", "C", "C", "C", "C", "C", "C", "C", "C", "C", "C", "C", "C", "C", "C", "C", "C", "C", "C", "C", "C", "C", "C", "C", "C", "C", "C", "C", "C", "C", "C", "C", "C", "C", "C", "C", "C", "C", "C", "C", "C", "C", "C", "C", "C", "C", "C", "C", "C", "C", "C", "C", "C", "C", "C", "C", "C", "C", "C", "C", "C", "C", "C", "C", "C", "C", "C", "Nb", "Nb", "Nb", "Ge", "Nb", "Nb", "Ge", "Nb", "Nb", "Ge", "Nb", "Nb", "Nb", "Nb", "Ge", "Nb"], "cartesian_positions_angstrom": [[1.26, -0.002, -13.407], [3.778, -0.002, -12.352], [2.47, 2.515, -12.0], [0.05, 2.515, -11.999], [1.261, -0.002, -10.866], [2.51, 1.708, -9.755], [2.513, 3.325, -9.755], [0.009, 3.323, -9.754], [0.012, 1.708, -9.754], [3.779, 3.676, -8.954], [3.779, 1.356, -8.953], [1.261, 1.36, -8.89], [1.26, 3.671, -8.89], [3.78, 5.031, -8.137], [1.263, -0.001, -8.072], [3.778, 2.516, -7.938], [1.26, 2.515, -7.898], [2.532, 5.035, -7.18], [5.029, 5.034, -7.182], [2.526, 2.517, -7.068], [5.03, 2.515, -7.065], [2.52, 1.242, -6.233], [2.521, 3.792, -6.232], [5.032, 1.239, -6.233], [-0.002, 3.793, -6.232], [1.258, 1.244, -5.341], [1.259, 3.789, -5.342], [3.776, 1.247, -5.342], [3.777, 3.792, -5.341], [1.259, 2.517, -4.456], [3.777, 2.518, -4.454], [1.259, 5.033, -4.448], [3.776, 0.004, -4.446], [2.518, 2.518, -3.561], [2.518, 0.0, -3.561], [0.0, 2.518, -3.561], [0.0, 0.0, -3.561], [2.518, 3.777, -2.67], [2.518, 1.259, -2.67], [0.0, 3.777, -2.67], [0.0, 1.259, -2.67], [3.777, 1.259, -1.78], [3.777, 3.777, -1.78], [1.259, 1.259, -1.78], [1.259, 3.777, -1.78], [3.777, 2.518, -0.89], [3.777, 5.036, -0.89], [1.259, 2.518, -0.89], [1.259, 5.036, -0.89], [0.0, 0.0, 0.0], [0.0, 2.518, 0.0], [2.518, 0.0, 0.0], [2.518, 2.518, 0.0], [0.0, 1.259, 0.89], [0.0, 3.777, 0.89], [2.518, 1.259, 0.89], [2.518, 3.777, 0.89], [1.259, 3.777, 1.78], [1.259, 1.259, 1.78], [3.777, 3.777, 1.78], [3.777, 1.259, 1.78], [1.259, 0.0, 2.67], [1.259, 2.518, 2.67], [3.777, 0.0, 2.67], [3.777, 2.518, 2.67], [2.518, 2.518, 3.561], [2.518, 0.0, 3.561], [5.036, 2.518, 3.561], [5.036, 0.0, 3.561], [5.035, 1.273, 4.449], [2.523, 1.271, 4.451], [0.004, 3.764, 4.449], [2.517, 3.763, 4.452], [1.256, 1.274, 5.337], [3.784, 3.762, 5.337], [3.783, 1.271, 5.344], [1.256, 3.76, 5.344], [1.252, 0.001, 6.178], [3.784, -0.004, 6.181], [1.256, 2.514, 6.287], [3.787, 2.52, 6.283], [2.516, -0.001, 7.008], [0.002, 0.003, 7.052], [2.522, 2.513, 7.18], [0.003, 2.522, 7.238], [2.515, 1.151, 8.001], [2.517, 3.878, 7.996], [-0.001, 1.168, 8.061], [-0.002, 3.875, 8.065], [1.263, 0.808, 8.866], [1.269, 4.226, 8.861], [3.765, 4.227, 8.862], [3.77, 0.808, 8.864], [2.518, 2.516, 9.974], [1.307, -0.002, 11.107], [3.728, -0.002, 11.107], [5.035, 2.516, 11.459], [2.517, 2.516, 12.515], [5.035, 1.274, 13.896], [2.517, -0.002, 13.843], [5.035, 3.758, 13.896], [2.517, 2.516, 15.128], [5.035, 2.516, 16.491], [3.743, -0.002, 16.49], [1.292, -0.002, 16.491], [2.517, 2.516, 17.853], [5.035, 1.274, 19.085], [2.517, -0.002, 19.138], [5.035, 3.758, 19.085]]}}], "notes_on_the_results": {"notes": ["the search could add or remove atoms at the chemical potentials given, as if from a reservoir, and the interface energy includes what that gained; had the two crystals been their only source, with pure elements left over, the same cells would give 3.07 J/m², or less if those elements reacted in turn"]}, "run_times": ["structure search with the learned potential PET-MAD, 2 runs (109 to 152 atoms): 829 to 972 s each on 16 vCPUs (AMD EPYC).", "r²SCAN relaxation in our DFT code (109 atoms): 197 s on 16 vCPUs (AMD EPYC).", "r²SCAN single point in our DFT code (109 atoms): 165 s on 16 vCPUs (AMD EPYC)."]}